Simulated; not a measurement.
{"formula": "RbGdSe4", "space_group": "P4/nbm", "property": "effective masses", "method": {"name": "r²SCAN+rVV10 without spin–orbit coupling or phonons, as the bare bands' conductivity masses, averaged over each edge's carriers at 300 K", "program": "The DFT code and BoltzTraP2 26.3.1", "known_error": "We have no test on magnets, whose masses depend strongly on the functional."}, "notes": ["A carrier's mass is the harmonic mean over directions.", "The distance to the next band is the least at one k-point, among the states within 0.1 eV of the edge.", "Spin–orbit coupling on its heavy atoms can change the masses markedly.", "The moments are held in their order, which a real crystal may have lost at 300 K. Another order, even of nearly the same energy, can halve or double a heavy mass.", "Values are capped at 50 mₑ. A heavier mass is only rough, and the interpolation's noise can make it far too light.", "Coordinates of k are in the reciprocal axes of the conventional cell.", "The remaining notes are on the crystal's structure and ground state.", "r²SCAN+rVV10 can choose the wrong magnetic order, or give one to a crystal that really has none."], "caution": "The crystal's structure or ground state is in some doubt; see the notes after the results.", "values": {"electron_mass_mₑ": 0.55, "electron_masses_by_direction_mₑ": {"in the ab plane": 0.38, "along c": 3.7}, "electron_density_of_states_mass_mₑ": 2.3, "effective_density_of_conduction_states_at_300_K_per_cm3": 8.6e+19, "conduction_bottom_at": "near k = (0.28, 0.28, 0.01)", "distance_to_the_next_conduction_band_of_its_spin_eV": 0.24, "hole_mass_mₑ": 0.52, "hole_masses_by_direction_mₑ": {"in the ab plane": 0.35, "along c": "over 50"}, "hole_density_of_states_mass_mₑ": 1.2, "effective_density_of_valence_states_at_300_K_per_cm3": 3.2e+19, "valence_top_at": "Γ", "distance_to_the_next_valence_band_of_its_spin_eV": 0.62}, "structure": {"origin_choice": 2, "cell": {"a": 6.286, "c": 8.52}, "sites": [["Rb", "2a", 0.25, 0.25, 0], ["Gd", "2b", 0.25, 0.25, 0.5], ["Se", "8m", 0.1151, 0.8849, 0.2972]], "relaxed_in": "r²SCAN+rVV10", "starting_structure": "a calculated one from the Open Quantum Materials Database"}, "ground_state": {"method": "r²SCAN+rVV10", "program": "dft", "energy_above_hull_meV_per_atom": 0, "magnetic_order": "antiferromagnetic"}, "notes_on_the_results": {"notes": ["Holes, whose edge lies at Γ: 0.35 mₑ in the ab plane and 78 along c, with a harmonic mean of 0.52. Their density-of-states mass, with all bands and valleys, is 1.18 mₑ. At the edge's own wavevector, the next band of its spin lies 0.71 eV lower. Among the states within 0.1 eV of the edge, that vertical distance falls to about 0.62 eV.", "The remaining notes are on the crystal's structure and ground state.", "At its size, the gap in r²SCAN+rVV10 is typically 20 to 40% too narrow, by our tests, and can be under half the real one."]}, "run_times": {"this_property": ["r²SCAN+rVV10 single point with band energies, 6 runs (12 atoms, 108 k-points, spin-polarised): from 19 s (bands at 24 k-points) to 1.7 min (bands at 320 k-points) on 16 vCPUs (Intel Xeon), summing to 6.4 min.", "r²SCAN+rVV10 single point with band energies (12 atoms, 108 k-points, bands at 1 k-point, spin-polarised): 37 s on 4 vCPUs (Intel Xeon).", "BoltzTraP2, band interpolation and Boltzmann transport (12 atoms, 10 bands, 622 irreducible k-points): 10 s on 4 vCPUs (Intel Xeon).", "Together these used 1.8 vCPU-hours."]}}